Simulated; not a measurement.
{"formula": "KMnBi", "space_group": "P4/nmm", "property": "magnetic ordering temperature, exchange couplings and magnons", "method": {"name": "r²SCAN linear response, with a classical Monte Carlo", "program": "The DFT code and UppASD 6.0.2"}, "notes": ["These values belong to the calculated collinear order, which may well not be the real one, and another order would have others.", "The spins are turned slightly, with all the electrons free to relax, and the energy is mapped on E = −Σ J e·e over pairs of unit vectors, so a positive J favours parallel spins.", "The Curie–Weiss temperature is much rougher than an ordering temperature, and can have the wrong sign where couplings compete.", "A coupling's neighbours are the number of such pairs that an atom of its first site has, on average.", "With the same couplings, quantum spins S would have mean-field and Curie–Weiss temperatures (S + 1)/S times as large as these classical ones.", "The values leave out spin–orbit coupling.", "The remaining notes are on the crystal's structure and ground state.", "The ground state's two gaps alone don't show whether spin–orbit coupling has inverted the bands.", "Without spin–orbit coupling, the gap in r²SCAN+rVV10 of a compound of Pb, Bi or Po can be far wider than the real one, as it is in PbTe and Bi₂Te₃.", "With spin–orbit coupling a gap in r²SCAN+rVV10 is usually too narrow, unless the bands are inverted, so it needn't be nearer the real one than the gap without.", "r²SCAN+rVV10 can choose the wrong magnetic order, or give one to a crystal that really has none."], "caution": "Some of these results are doubtful; see the notes after them.", "structure": {"origin_choice": 2, "cell": {"a": 4.718, "c": 8.254}, "sites": [["K", "2c", 0.25, 0.25, 0.346], ["Mn", "2a", 0.75, 0.25, 0], ["Bi", "2c", 0.25, 0.25, 0.8011]], "relaxed_in": "r²SCAN+rVV10", "starting_structure": "a calculated one from the Materials Project"}, "values": {"neel_temperature_K": 212, "mean_field_temperature_K": 681, "curie_weiss_temperature_K": -1130, "model_keeps_the_order": true, "magnon_bandwidth_meV": 75, "fastest_magnon_speed_km_per_s": 24, "mean_spins_with_what_they_induce_μB": {"Mn": 4.74}, "chief_couplings": [{"pair": "Mn–Mn", "distance_Å": 3.34, "neighbours": 4, "spins": "opposed", "J_meV": -58.9}, {"pair": "Mn–Mn", "distance_Å": 4.72, "neighbours": 4, "spins": "parallel", "J_meV": -14.4}, {"pair": "Mn–Mn", "distance_Å": 7.46, "neighbours": 8, "spins": "opposed", "J_meV": 0.29}, {"pair": "Mn–Mn", "distance_Å": 8.9, "neighbours": 8, "spins": "opposed", "J_meV": -0.12}]}, "measured": ["The measured magnetic order is antiferromagnetic, with a magnetic cell equal to the crystal's, by neutron diffraction (Schucht et al., Zeitschrift für anorganische und allgemeine Chemie, 1999).", "A real order can be non-collinear, or repeat over a longer distance than any of the few arrangements that are calculated."], "ground_state": {"method": "r²SCAN+rVV10", "program": "dft", "energy_above_hull_meV_per_atom": 0, "magnetic_order": "antiferromagnetic"}, "notes_on_the_results": {"notes": ["In this calculation it is an insulator.", "All of one atom's couplings add up to: Mn +176 meV. In such a sum each counts as positive where it favours this order. The model fades them out between 7 and 14 Å, and each sum is of the faded ones, though the chief couplings are given whole. In the model, parallel spins lie 235 meV per spin above this order, with the structure held.", "This order isn't quite stable in the model, but cooling it in UppASD finds nothing that is lower by a thousandth of its energy.", "In one direction its order has next to no stiffness, since its layers or chains are hardly coupled or since couplings cancel, and a lone layer or chain of such spins never quite orders. So the Monte Carlo's figure is only an estimate: the temperature at which the order spreads across the finite sample that was simulated, or across one of its layers. Whether and where the real crystal orders would depend on its anisotropy and on quantum fluctuations, which are left out.", "The magnons are from linear spin-wave theory without anisotropy. The long waves' speed in the slowest direction couldn't be settled.", "The response is on a k-mesh of 144 points, with a smearing of 0.05 eV.", "For Cr, Mn, Fe and Ni, r²SCAN's couplings are usually too strong (judging by Alaei et al., arXiv:2504.15764). Classical spins order too low, which partly hides that in the temperature."]}, "run_times": {"this_property": ["r²SCAN single point (6 atoms, 96 k-points, spin-polarised, light settings): 10 s on 4 vCPUs (AMD EPYC).", "r²SCAN single point with exchange couplings (6 atoms, 144 k-points, spin-polarised): 69 s on 16 vCPUs (Intel Xeon).", "UppASD, classical Heisenberg Monte Carlo temperature scan with the model's ground state and spin waves (2 spins and 130 couplings per cell, supercells of some thousands of spins): 3.5 min on 2 vCPUs (AMD EPYC).", "Together these used 26 vCPU-minutes."]}}